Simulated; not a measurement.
{"formula": "La4SiO8", "space_group": "Pnma", "property": "relaxed structure and formation energy", "method": {"name": "r²SCAN", "program": "dft", "known_error": "On oxides and halides in our tests, it missed measured formation enthalpies by 0.07 eV per atom and volumes by 1% on average. Its competing phases and elements may have used one too. Put on one zero, their energies agreed within 0.13 meV per atom in nine of ten, but about one magnetic run in fifty ended in another state."}, "notes": ["A learned potential took the relaxation's first steps, and DFT finished it. No distortion of lower symmetry was looked for, except any that an order of spins or orbitals brings, so the crystal may be unstable against one.", "The hull is built from a list of measured and predicted phases of these elements, in the same method. Most of those were relaxed by a learned potential and then loosely by DFT, which in a few left the potential's cell as it was.", "A label such as La1 counts that element's sites, in the structure's order.", "The formation energy is relative to double hcp La, diamond Si and O₂ molecules.", "Our list of phases has no other structure of this formula, so none was compared.", "The gap in r²SCAN is typically 20 to 30% too narrow, by our tests."], "structure": {"cell": {"a": 18.127, "b": 7.642, "c": 5.795}, "sites": [["La", "4c", 0.0095, 0.25, 0.0124], ["La", "4c", 0.2185, 0.25, 0.0275], ["La", "8d", 0.1053, 0.0085, 0.514], ["Si", "4c", 0.3082, 0.25, 0.4927], ["O", "4c", 0.1166, 0.25, 0.2592], ["O", "4c", 0.1246, 0.25, 0.7688], ["O", "4c", 0.3386, 0.25, 0.7605], ["O", "4c", 0.3764, 0.25, 0.3014], ["O", "8d", 0.0043, 0.5148, 0.26], ["O", "8d", 0.2409, 0.5747, 0.9328]], "relaxed_in": "r²SCAN", "before_relaxation": {"source": "a guess, made by putting other elements into another crystal's structure, and relaxing or resizing it with learned potentials", "space_group": "Pnma", "cell": {"a": 18.234, "b": 7.6, "c": 5.78}, "sites": [["La", "4c", 0.0094, 0.25, 0.0134], ["La", "4c", 0.2173, 0.25, 0.027], ["La", "8d", 0.1047, 0.0078, 0.5141], ["Si", "4c", 0.3081, 0.25, 0.4925], ["O", "4c", 0.1162, 0.25, 0.2603], ["O", "4c", 0.1237, 0.25, 0.7683], ["O", "4c", 0.3372, 0.25, 0.7621], ["O", "4c", 0.3774, 0.25, 0.3058], ["O", "8d", 0.0045, 0.5157, 0.2606], ["O", "8d", 0.2408, 0.575, 0.93]]}}, "values": {"formation_energy_eV_per_atom": -3.635, "energy_above_hull_meV_per_atom": 0, "cohesive_energy_eV_per_atom": 6.95, "band_gap_eV": 4.54, "gap_is_direct": false, "least_direct_gap_eV": 4.56, "density_g_per_cm3": 5.89, "volume_Å3_per_atom": 15.44, "magnetic_order": "none", "dimensions_of_bonding": 3, "is_polar": false, "nearest_neighbours_Å": {"Si–O": 1.64, "La–O": 2.27}, "neighbours": {"La1": "7 O at 2.41 to 2.64 Å [1 more O at 3.48 Å]", "La2": "7 O (2 at 2.27 to 2.28 and 5 at 2.57 to 2.80 Å, the nearest two 77° apart) [1 more O at 3.27 Å]", "La3": "7 O at 2.36 to 2.87 Å [1 more O at 3.51 Å]", "Si": "4 O (2 at 1.64, 1 at 1.65 and 1 at 1.66 Å) [SiO₄ tetrahedron, angles 105 to 112°]", "O1": "4 La (1 at 2.28, 2 at 2.37 and 1 at 2.41 Å)", "O2 and O5": "4 La at 2.27 to 2.52 Å", "O3, O4 and O6": "1 Si at 1.64 to 1.66 Å and 3 La at 2.57 to 2.87 Å"}, "shortest_distances_of_other_pairs_Å": {"La–Si": 3.15, "La–La": 3.69}, "lowest_mixture_of_other_formulas": [{"formula": "La2SiO5", "space_group": "P2_1/c", "share_of_atoms": 0.615, "formation_energy_eV_per_atom": -3.604, "structure_is_from": "the Materials Project"}, {"formula": "La2O3", "space_group": "P-3m1", "share_of_atoms": 0.385, "formation_energy_eV_per_atom": -3.683, "structure_is_from": "the Materials Project"}], "energy_above_that_mixture_meV_per_atom": -1}, "notes_on_the_results": {"notes": ["Through its 7 O, La1 shares edges with 9 La, and corners with 2 La and 1 Si. Through its 7 O, La2 shares edges with 5 La and 1 Si, and corners with 6 La and 3 Si. Through its 7 O, La3 shares edges with 8 La, and corners with 2 La and 3 Si. Through its 4 O, Si shares an edge with 1 La, and corners with 10 La.", "The relaxed crystal is itself among the listed phases, one built by analogy with a form of La₄GeO₈.", "No moments survive from a start with parallel spins.", "The band gap is indirect, from a point near k = (0, 0.33, 0) to Γ. At their nearest, the two edges' k-points lie 0.27 Å⁻¹ apart. The least direct gap lies at a point near k = (0, 0.33, 0). Here k is in the reciprocal axes of the conventional cell."]}, "run_times": {"relaxation_and_ground_state": ["The learned potential PET-MAD, first guess at the structure, which DFT may not use (52 atoms): 10 s on 4 vCPUs (AMD EPYC).", "r²SCAN single point, 2 runs (52 atoms): 18 s (12 k-points, spin-polarised) and 18 s (60 k-points) on 16 vCPUs (AMD EPYC).", "r²SCAN relaxation (52 atoms, 12 k-points, 7 steps): 25 s on 16 vCPUs (AMD EPYC).", "r²SCAN single point with band energies, 3 runs (52 atoms, 12 k-points): from 18 s (bands at 11 k-points) to 32 s (bands at 33 k-points) on 16 vCPUs (AMD EPYC), summing to 70 s.", "Together these used 36 vCPU-minutes."]}}